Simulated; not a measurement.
{"formula": "Ba4TeSe3", "space_group": "Pmmm", "property": "relaxed structure and formation energy", "method": {"name": "r²SCAN+rVV10", "program": "dft", "known_error": "On compounds with a large volume per atom in our tests, it missed measured formation enthalpies by 0.06 eV per atom and volumes by 1.7% on average. Its competing phases and elements may have used one too. Put on one zero, their energies agreed within 0.13 meV per atom in nine of ten, but about one magnetic run in fifty ended in another state."}, "notes": ["A learned potential took the relaxation's first steps, and DFT finished it. No distortion of lower symmetry was looked for, except any that an order of spins or orbitals brings, so the crystal may be unstable against one.", "The values with spin–orbit coupling rest on a further run, with no atom moved. All the others leave it out.", "The hull is built from a list of measured and predicted phases of these elements, in the same method. Most of those were relaxed by a learned potential and then loosely by DFT, which in a few left the potential's cell as it was.", "A label such as Ba1 counts that element's sites, in the structure's order.", "The formation energy is relative to bcc Ba, trigonal Te and trigonal Se.", "Our list of phases has no other structure of this formula, so none was compared.", "The gap in r²SCAN+rVV10 is typically 20 to 30% too narrow, by our tests.", "With spin–orbit coupling a gap in r²SCAN+rVV10 is usually too narrow, so it needn't be nearer the real one than the gap without."], "values": {"formation_energy_eV_per_atom": -2.306, "energy_above_hull_meV_per_atom": 19, "cohesive_energy_eV_per_atom": 4.75, "band_gap_eV": 2.1, "gap_is_direct": true, "least_direct_gap_eV": 2.1, "density_g_per_cm3": 5.01, "volume_Å3_per_atom": 37.88, "magnetic_order": "none", "formation_energy_with_spin_orbit_eV_per_atom": -2.304, "band_gap_with_spin_orbit_eV": 1.92, "least_direct_gap_with_spin_orbit_eV": 1.92, "dimensions_of_bonding": 3, "is_polar": false, "nearest_neighbours_Å": {"Ba–Se": 3.27, "Ba–Te": 3.36}, "neighbours": {"Ba1": "2 Te at 3.36 Å and 4 Se at 3.38 Å [BaTe₂Se₄ octahedron]", "Ba2": "6 Se (4 at 3.33 and 2 at 3.36 Å) [BaSe₆ octahedron]", "Ba3": "4 Se (2 at 3.27 and 2 at 3.37 Å) and 2 Te at 3.44 Å [BaSe₄Te₂ octahedron]", "Te": "6 Ba (2 at 3.36 and 4 at 3.44 Å)", "Se1": "6 Ba (4 at 3.27 and 2 at 3.36 Å)", "Se2": "6 Ba (2 at 3.33, 2 at 3.37 and 2 at 3.38 Å)"}, "lowest_mixture_of_other_formulas": [{"formula": "BaSe", "space_group": "Fm-3m", "share_of_atoms": 0.75, "formation_energy_eV_per_atom": -2.395, "structure_is_from": "the Materials Project"}, {"formula": "BaTe", "space_group": "Fm-3m", "share_of_atoms": 0.25, "formation_energy_eV_per_atom": -2.114, "structure_is_from": "the Materials Project"}], "energy_above_that_mixture_meV_per_atom": 19}, "structure": {"cell": {"a": 4.738, "b": 6.729, "c": 9.503}, "sites": [["Ba", "1a", 0, 0, 0], ["Ba", "1c", 0, 0, 0.5], ["Ba", "2t", 0.5, 0.5, 0.2625], ["Te", "1e", 0, 0.5, 0], ["Se", "1g", 0, 0.5, 0.5], ["Se", "2s", 0.5, 0, 0.253]], "relaxed_in": "r²SCAN+rVV10", "before_relaxation": {"source": "a calculated one from the Open Quantum Materials Database", "space_group": "Pmmm", "cell": {"a": 4.783, "b": 6.789, "c": 9.587}, "sites": [["Ba", "1a", 0, 0, 0], ["Ba", "1c", 0, 0, 0.5], ["Ba", "2t", 0.5, 0.5, 0.2622], ["Te", "1e", 0, 0.5, 0], ["Se", "1g", 0, 0.5, 0.5], ["Se", "2s", 0.5, 0, 0.253]]}}, "notes_on_the_results": {"notes": ["Through their 2 Te and 4 Se, Ba1 and Ba3 each share edges with 12 Ba, and corners with 6 Ba (Ba–Se/Te–Ba 177 to 180°). Through its 6 Se, Ba2 shares edges with 12 Ba, and corners with 6 Ba (Ba–Se–Ba 179 to 180°).", "The relaxed crystal is itself among the listed phases, one from OQMD.", "No moments survive from a start with parallel spins.", "The band gap is direct, at Γ. The conduction bands are as low at the zone-boundary point k = (0.5, 0, 0), to within 0.01 eV. Here k is in the reciprocal axes of the conventional cell."]}, "run_times": {"relaxation_and_ground_state": ["The learned potential PET-MAD, first guess at the structure, which DFT may not use (8 atoms): 10 s on 4 vCPUs (AMD EPYC).", "r²SCAN+rVV10 single point, 2 runs (8 atoms): 10 s (24 k-points) and 26 s (36 k-points, spin-polarised) on 4 vCPUs (AMD EPYC).", "r²SCAN+rVV10 relaxation (8 atoms, 36 k-points, 5 steps): 12 s on 4 vCPUs (AMD EPYC).", "r²SCAN+rVV10 relaxation (8 atoms, 120 k-points, 3 steps): 14 s on 16 vCPUs (AMD EPYC).", "r²SCAN+rVV10 single point with band energies (8 atoms, 36 k-points, bands at 72 k-points): 10 s on 16 vCPUs (AMD EPYC).", "r²SCAN+rVV10 single point with band energies (8 atoms, 36 k-points, bands at 18 k-points): 29 s on 4 vCPUs (AMD EPYC).", "r²SCAN+rVV10+SOC single point with band energies, 2 runs (8 atoms, 24 k-points): 12 s (bands at 13 k-points) and 17 s (with a search for the band edges over many further k-points) on 16 vCPUs (AMD EPYC).", "Together these used 20 vCPU-minutes."]}}